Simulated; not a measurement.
{"formula": "VInO3", "space_group": "C2/c", "property": "random alloy", "of": {"alloy": "(V1-xInx)2O3", "x": 0.5}, "method": {"name": "r²SCAN+U (U = 1 eV on V) on a special quasirandom cell of 60 atoms, at 0 K and without the entropy of mixing; the gap is HSE06's without spin–orbit coupling, from that cell's highest filled level to its lowest empty one", "program": "The DFT code, and icet 4.0 for the arrangement", "known_error": "In our tests on seven magnetic oxides of Ti or V, HSE06's gap was 0.9 to 2.2 eV wider than the measured one."}, "notes": ["The gap is that of one small arrangement, whose outermost levels may lie on a few atoms, so it can differ in a larger cell.", "r²SCAN+U can choose the wrong magnetic order for an end member, or give one to a crystal that really has none.", "The distances are means over each shared site's 6 nearest atoms.", "The formation energy is relative to tetragonal In, V's fitted energy and O₂'s fitted energy.", "Our list of phases has no other structure of this formula, so none was compared."], "values": {"band_gap_eV": 2.61, "mixing_energy_meV_per_atom": 50.4, "interaction_parameter_eV_per_shared_site": 0.504, "formation_energy_eV_per_atom": -2.167, "net_spin_moment_μB_per_atom": 0.0, "mean_sizes_of_spin_moments_in_atomic_spheres_μB": {"V": 1.51}, "density_g_per_cm3": 6.19, "volume_Å3_per_atom": 11.47, "volume_above_vegards_law_percent": 0.6, "mean_nearest_neighbour_distances_Å": {"V–O": 2.06, "In–O": 2.18}}, "structure": {"cell": {"a": 9.122, "b": 5.33, "c": 5.638, "beta": 123.19}, "sites": [[{"V": 0.5, "In": 0.5}, "8f", 0.104, 0.2494, 0.0645], ["O", "4e", 0, 0.0539, 0.25], ["O", "8f", 0.1497, 0.3983, 0.7515]], "relaxed_in": "r²SCAN+U", "starting_structure": "one between the relaxed V2O3 and In2O3, both begun in the structure of V2O3, which is a measured one from the Crystallography Open Database"}, "ground_state": {"method": "r²SCAN+U", "program": "dft", "energy_above_hull_meV_per_atom": 61}, "notes_on_the_results": {"notes": ["Among measured and predicted phases the hull is of In2O3 (Ia-3) and V2O3 (C2/c), and lies 11 meV per atom below the end members in this structure, from which the mixing energy is taken.", "The cell's spins were started in the antiferromagnetic order that was found for V2O3, with its ions' orbitals filled as in the end members. No other start was tried, so a lower state may exist, and a real alloy's spins may be disordered. The mixing energy is taken from each end member's own lowest state, which for In2O3 has no moments.", "The search for the arrangement kept half of the In atoms on the sites of each direction of spin, as a random alloy has them on average. The cell is partly ordered, since its pairs' correlations miss a random alloy's by up to 0.33, so its mixing energy may differ from a random alloy's.", "The structure is the supercell's average, in V2O3's symmetry, and the atoms lie up to 0.19 Å from its sites. A learned potential took the relaxation's first steps, and DFT finished it."]}, "run_times": {"this_property": ["r²SCAN+U single point, 13 runs: from 5 s (10 atoms, 320 k-points, light settings) to 16 s (10 atoms, 108 k-points, spin-polarised) on 4 vCPUs, summing to 2.4 min.", "r²SCAN+U single point, 13 runs (spin-polarised): from 6 s (20 atoms, 200 k-points, light settings) to 8.0 min (60 atoms, 60 k-points) on 16 vCPUs, summing to 10 min.", "r²SCAN+U search for the lowest filling of the orbitals, 3 runs (spin-polarised, light settings): from 11 s (20 atoms, 18 k-points) to 63 s (10 atoms, 3×3×3 k-mesh) on 4 vCPUs, summing to 97 s.", "r²SCAN+U relaxation (10 atoms, 432 k-points, spin-polarised, 5 steps): 16 s on 4 vCPUs (Intel Xeon 6975P-C).", "r²SCAN+U relaxation, 5 runs (spin-polarised): from 18 s (20 atoms, 90 k-points, 10 steps) to 11 min (60 atoms, 36 k-points, 4 steps) on 16 vCPUs, summing to 13 min.", "r²SCAN+U single point with band energies, 8 runs (spin-polarised): from 7 s (20 atoms, 200 k-points, bands at 8 k-points) to 11 min (60 atoms, 60 k-points, bands at 79 k-points) on 16 vCPUs, summing to 27 min.", "The learned potential PET-MAD, first guess at the structure, which DFT may not use (20 atoms): 13 s on 4 vCPUs (AMD EPYC).", "r²SCAN single point, 3 runs: from 12 s (10 atoms, 300 k-points) to 22 s (20 atoms, 60 k-points, spin-polarised) on 4 vCPUs (AMD EPYC), summing to 54 s.", "r²SCAN single point (20 atoms, 150 k-points): 9 s on 16 vCPUs (AMD EPYC).", "r²SCAN relaxation (20 atoms, 36 k-points, 4 steps): 8 s on 16 vCPUs (AMD EPYC).", "r²SCAN relaxation, 2 runs (20 atoms): 10 s (24 k-points, 2 steps) and 20 s (36 k-points, 7 steps) on 4 vCPUs (AMD EPYC).", "r²SCAN single point with band energies (10 atoms, 300 k-points, bands at 136 k-points): 9 s on 16 vCPUs (AMD EPYC).", "r²SCAN single point with band energies (10 atoms, 300 k-points, bands at 34 k-points): 15 s on 4 vCPUs (AMD EPYC).", "The learned potential PET-OMat, relaxations of the shaken end members, with the choice of their supercell (60 atoms): 27 s on 4 vCPUs (Intel Xeon).", "icet and the learned potential PET-OMat, search for a special quasirandom structure, and its relaxation to start DFT from, 2 runs (60 atoms): 35 to 38 s each on 4 vCPUs.", "r²SCAN+U relaxation, unconverged (60 atoms, 36 k-points, spin-polarised, 6 steps): 16 min on 16 vCPUs (Intel Xeon).", "HSE06 single point with band energies (60 atoms, 12 k-points, bands at 6 k-points, spin-polarised): 17 min on 32 vCPUs (Intel Xeon).", "Together these used 27 vCPU-hours.", "Its runs, timed or not, include those on its pure end members."]}}